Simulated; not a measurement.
{"formula": "RbOs2O6", "space_group": "Fd-3m", "property": "relaxed structure and ground state", "method": {"name": "LAK", "program": "VASP 6.6.1", "in_general": "The crystal is relaxed with density functional theory in VASP, a plane-wave PAW code, using LAK, a meta-GGA functional, with spin. DFT starts from a learned potential's guess (PET-MAD or PET-OMat) where that lies near the starting structure, and from the starting structure too where the guess goes far. A few collinear magnetic orders are tried wherever a moment survives, and the relaxation keeps the starting symmetry unless such an order lowers it. All this is at 0 K, for perfectly ordered crystals, without zero-point energy, spin–orbit coupling, a Hubbard U or long-range dispersion forces. VASP gives the energies, forces and stresses, and our own optimiser moves the atoms and the cell, with the stress corrected for the finite cutoff.", "caveats": ["The ground state's runs didn't search the filling of the open d or f shell, so a state of lower energy, perhaps with a gap, may have been missed."]}, "caution": "Some of these results are doubtful; see the notes after them.", "values": {"volume_Å3_per_atom": 14.68, "density_g_per_cm3": 7.06, "formation_energy_eV_per_atom": -1.446, "band_gap_eV": 0.0, "magnetic_order": "antiferromagnetic", "net_spin_moment_μB_per_formula_unit": 0.0, "largest_atomic_spin_moment_μB": 1.06}, "structure": {"origin_choice": 2, "cell": {"a": 10.186}, "sites": [["Rb", "8a", 0.125, 0.125, 0.125], ["Os", "16d", 0.5, 0.5, 0.5], ["O", "48f", 0.4324, 0.125, 0.125]], "relaxed_in": "LAK", "starting_structure": "a measured one from the Crystallography Open Database", "before_relaxation": {"space_group": "Fd-3m", "origin_choice": 2, "cell": {"a": 10.114}, "sites": [["Rb", "8a", 0.125, 0.125, 0.125], ["Os", "16d", 0.5, 0.5, 0.5], ["O", "48f", 0.4332, 0.125, 0.125]]}}, "measured": ["Measured at 300 K: a = 10.114 Å (Galati et al., Journal of Materials Chemistry, 2006; COD 7202515). The relaxed volume is 2.1% larger. In the measured cell, the relaxed fractional coordinates put every atom within 0.01 Å of its measured place."], "notes_on_the_results": {"notes": ["Relaxed RbOs₂O₆: space group Fd-3m, 18 atoms in the primitive cell, 14.68 Å³ per atom, 7.06 g/cm³", "Neighbours: Rb has 18 O (6 at 3.13 and 12 at 3.65 Å). Os has 6 O at 1.93 Å [OsO₆ octahedron]. O has 2 Os at 1.93 Å (138° apart) and 3 Rb (1 at 3.13 and 2 at 3.65 Å). The shortest Os–Os distance is 3.60 Å.", "Formation energy: −1.446 eV per atom, from bcc Rb (space group Im-3m), hcp Os (space group P6_3/mmc) and O₂ molecules.", "Magnetism: undecided, since the states that were compared may fill their orbitals differently. The results here are for the one that ends lowest, which is antiferromagnetic, with no net moment. Spins are opposed in 2/3 of the Os–Os pairs at 3.60 Å. The spins form alternating (100) layers, 2.5 Å apart. The moments within atomic spheres, whose radii are about 0.4 of each atom's shortest bond and so grow with it, are Os ±1.06 μB.", "This is the lowest state found from six collinear starts. On the structure relaxed from parallel spins, rougher runs with fewer k-points give the states these energies in meV per Os, by the share of Os–Os pairs that are opposed: this order (2/3 at 3.60 Å and 2/3 at 6.24 Å), −50; half at 3.60 Å and half at 6.24 Å, −39; 1/3 at 3.60 Å and 2/3 at 6.24 Å, −34; 2/3 at 3.60 Å and 1/3 at 6.24 Å, −15.8; parallel, 0. With each relaxed and with the full k-points, this state lies 51 meV per Os below parallel spins. The list leaves out the state without moments, which lies at +299.", "This order drops a symmetry axis through the Os ions, whose partly filled d level can then take a filling of its orbitals that parallel spins may have missed. So its difference from parallel spins may not be a coupling of the spins and isn't counted as one, and the order is in doubt.", "This order strains the crystal by up to 0.3% and shifts atoms by up to 0.02 Å, which is averaged out in the structure above.", "Band gap (LAK): none, as the valence and conduction bands overlap, by at least 0.25 eV. The density of states at the Fermi level, averaged over about 0.1 eV, is 0.29 per eV per atom."], "on_the_method": {"caveats": ["This order drops a symmetry axis through the Os ions, whose partly filled d level can then take a filling of its orbitals that parallel spins may have missed. So its difference from parallel spins may not be a coupling of the spins and isn't counted as one, and the order is in doubt."]}}, "run_times": {"this_calculation": ["VASP, LAK single point, 6 runs (18 atoms, light settings): from 2.5 min (4×4×4 k-mesh) to 8.3 min (4×4×4 k-mesh, spin-polarised) on 4 vCPUs (AMD EPYC), summing to 34 min.", "VASP, LAK single point, 6 runs (spin-polarised): from 6.5 min (18 atoms, 6×6×6 k-mesh) to 25 min (36 atoms, 96 k-points) on 16 vCPUs, summing to 64 min.", "The learned potential PET-OMat, finite-difference Hessian to precondition DFT's relaxation, 5 runs: from 8 s (18 atoms) to 10 s (36 atoms) on 4 vCPUs (AMD EPYC), summing to 46 s.", "VASP, LAK relaxation, 5 runs (spin-polarised): from 10 min (18 atoms, 4×4×4 k-mesh, 5 steps) to 43 min (36 atoms, 36 k-points, 6 steps) on 16 vCPUs (AMD EPYC), summing to 2.1 h.", "VASP, LAK single point with band energies (18 atoms, 200 k-points, bands at 406 k-points, spin-polarised): 90 min on 16 vCPUs (AMD EPYC).", "Together these used 76 vCPU-hours."]}}